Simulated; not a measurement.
{"formula": "WNi3Rh", "space_group": "P2_1/m", "property": "plasma frequency and Fermi velocity", "method": {"name": "r²SCAN", "program": "The DFT code and BoltzTraP2 26.3.1", "known_error": "In our tests on 28 metals, its plasma frequencies missed the measured ones by 13% in the median and were mostly too high, most of all in the magnets Fe and FeSn, at 1.7 and 2.6 times the measured."}, "notes": ["BoltzTraP2 interpolated the bands from 3322 irreducible k-points. The sums over the Fermi surface are at 300 K, without spin–orbit coupling. The plasma frequency is Drude's, unscreened. All electrons are taken to have one mean free path λ, which isn't calculated. Correlations that make electrons heavier are left out."], "values": {"plasma_frequency_eV": 2.54, "rms_fermi_velocity_1e5_m_per_s": 1.95, "resistivity_times_mean_free_path_1e-16_ohm_m2": 16.4, "lowest_plasma_frequency_eV": 1.89, "highest_plasma_frequency_eV": 3.21, "resistivity_times_mean_free_path_along_best_axis_1e-16_ohm_m2": 11.2, "resistivity_times_mean_free_path_along_worst_axis_1e-16_ohm_m2": 26.8}, "structure": {"cell": {"a": 4.516, "b": 4.17, "c": 6.77, "beta": 108.61}, "sites": [["W", "2e", 0.0601, 0.25, 0.3042], ["Ni", "2e", 0.2619, 0.25, 0.6915], ["Ni", "2e", 0.6673, 0.25, 0.5095], ["Ni", "2e", 0.8736, 0.25, 0.8975], ["Rh", "2e", 0.4634, 0.25, 0.1083]], "relaxed_in": "r²SCAN", "starting_structure": "a calculated one from the Alexandria database"}, "ground_state": {"method": "r²SCAN", "program": "dft", "energy_above_hull_meV_per_atom": 50, "magnetic_order": "none"}, "notes_on_the_results": {"notes": ["The plasma frequency is 3.21 eV along b, 2.32 at 8° from c and 1.89 at 8° from the normal to the bc plane, with a root mean square of 2.54. On their own k-mesh, these sums have 0.79 states per eV and atom at the Fermi level.", "The resistivity times λ is 11.2 × 10⁻¹⁶ Ω m² along b, 17.8 at 9° from c and 26.8 at 9° from the normal to the bc plane, with a harmonic mean of 16.4."]}, "run_times": {"this_property": ["r²SCAN single point with band energies, 11 runs (10 atoms, 378 k-points): from 9 s (bands at 180 k-points) to 49 s (bands at 830 k-points) on 16 vCPUs, summing to 3.3 min.", "BoltzTraP2, band interpolation and Boltzmann transport, 3 runs (10 atoms, 8 bands): from 6 s (180 irreducible k-points) to 8 s (1,248 irreducible k-points) on 4 vCPUs (Intel Xeon), summing to 22 s.", "BoltzTraP2, band interpolation and Boltzmann transport (10 atoms, 8 bands, 3,322 irreducible k-points): 24 s on 32 vCPUs (AMD EPYC).", "Together these used 67 vCPU-minutes."]}}